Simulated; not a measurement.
{"formula": "HfS2", "space_group": "P-3m1", "property": "point defect", "of": {"defect": "P on S's site"}, "method": {"name": "r²SCAN+rVV10 supercell at one k-point, searched from several starting structures in PBEsol, corrected for its size, and set against HSE06's band edges", "program": "VASP 6.6.1, with our DFT code for the band edges and the permittivity, and pydefect 0.10.1 for the correction", "known_error": "Twenty-four acceptors' levels were 0.26 eV from measured ones on average, and mostly too deep; formation energies were 0.5 eV off for Schottky and Frenkel pairs, nearly all in halides, and a like calculation of neutral oxygen vacancies was 0.8 eV off."}, "notes": ["Charges from +3 to −1 were calculated, in a supercell of 54 atoms whose images lie 10.9 Å apart. There, at one mean-value k-point, away from Γ, VASP relaxed 15 defect structures with PBEsol, and then, with r²SCAN+rVV10, the best at each charge that the defect held. A relaxation stops, often at its first step in the second functional, once it is predicted to gain under 4 meV more in the first or 8 meV in the second, and that gain is counted. One that runs out of steps may have up to 50 meV left. The size correction (after Kumagai and Oba) uses a static permittivity of 5 to 36 by axis.", "Only the nearest neighbours are listed, so longer bonds may be left out.", "The remaining notes are on the crystal's structure and ground state.", "A crystal with this formula and space group has been made, but this one began from another, predicted structure, and needn't have the same arrangement of atoms.", "The gap in r²SCAN+rVV10 is typically 20 to 30% too narrow, by our tests."], "caution": "Some of these results are doubtful; see the notes after them.", "values": {"host_band_gap_eV": 1.86, "stable_charges": null, "transition_levels": [{"charges": "+3/+1", "above_valence_band_eV": null, "below_conduction_band_eV": null}, {"charges": "+1/0", "above_valence_band_eV": null, "below_conduction_band_eV": null}, {"charges": "0/-1", "above_valence_band_eV": 0.63, "below_conduction_band_eV": 1.23}], "formation_energy_with_fermi_level_at_valence_band_top_eV": {"+3": 0.4, "+2": 1.48, "+1": null, "0": 1.95, "-1": 2.58}, "formation_energy_with_fermi_level_in_mid_gap_eV": 1.65, "growth_for_these_energies": {"favours_the_defect": "most", "chemical_potentials_from_elements_at_0_K_eV": {"P": -0.43, "S": -1.47}, "in_equilibrium_with": ["solid HfPS from Alexandria"]}, "unpaired_electrons": {"+3": 0, "+1": 0, "0": 1, "-1": 0}, "capture_of_a_carrier": {"charge_before": 0, "captures": "electron", "zero_phonon_line_eV": 1.23, "relaxation_energy_eV": 0.49, "mean_phonon_energy_meV": 25, "huang_rhys_factor": 19.3, "classical_barrier_to_nonradiative_capture_eV": 0.28, "emission_peak_if_radiative_eV": 0.74, "emission_width_at_300_K_eV": 0.39}}, "structure": {"cell": {"a": 3.63, "c": 5.88}, "sites": [["Hf", "1a", 0, 0, 0], ["S", "2d", "1/3", "2/3", 0.2446]], "relaxed_in": "r²SCAN+rVV10", "starting_structure": "a guess, made by putting other elements into another crystal's structure, and relaxing or resizing it with learned potentials"}, "ground_state": {"method": "r²SCAN+rVV10", "program": "our DFT code", "energy_above_hull_meV_per_atom": 0, "magnetic_order": "none"}, "notes_on_the_results": {"notes": ["Aligned by the mean electrostatic potential, HSE06's valence-band top lies 0.30 eV below r²SCAN+rVV10's, and its conduction-band bottom 0.20 eV above r²SCAN+rVV10's, whose gap is 1.35 eV with the supercell's settings. These values leave out spin–orbit coupling, which hardly changes the ground state's gap. Unless it is said below, a deep level stays put while those edges move, so its depth changes by that edge's shift.", "At a charge of −1, it has 3 Hf at 2.51 Å, where S had 3 Hf at 2.54 Å. At a charge of 0, with one unpaired electron and 46% of the atoms' spin on one P, it has 3 Hf at 2.58 Å, where S had 3 Hf at 2.54 Å. At a charge of +3, it has 2 S at 2.14 to 2.17 Å and 1 Hf at 2.71 Å, where S had 3 Hf at 2.54 Å (of which 2 Hf are now 2.89 to 4.29 Å away), and lies 1.7 Å off the site.", "At a charge of +1 it or the atoms near it can rearrange, but the best such structure that was found misses being stable by 0.35 eV where it comes nearest: it has 1 S at 2.35 Å and 3 Hf at 2.49 to 2.76 Å, where S had 3 Hf at 2.54 Å, and lies 0.5 Å off the site.", "At a charge of 0 the defect can capture an electron from the conduction-band bottom, which frees 1.23 eV. The atoms then move, by 2.8 amu^½ Å in mass-weighted distance, and give 0.49 eV to phonons, so the emission peaks at 0.74 eV. Of that relaxation, 0.19 eV is the correction for the cell's size, mostly for the ions' polarisation beyond it. The motion and its forces are only those within the cell. By the forces that set off that motion, the phonons' mean energy is 25 meV, and so the Huang–Rhys factor is 19. That makes the band 0.26 eV wide at half its height in the cold, and 0.39 eV at 300 K. The two states' parabolas cross 0.28 eV up, which is the classical barrier to capture without light. Any error in HSE06's gap passes into these energies. Stiff modes rule the phonons' mean energy, so the Huang–Rhys factor is a lower bound. In our tests in GaN, this method's emission peaks were 0.15 to 0.9 eV too low.", "The closed shell at a charge of +1 came out unstable beside a stable open one, from whose structure it wasn't started. So a lower form or spin of it may have been missed, and its energy and levels aren't settled.", "These numbers aren't settled, and are only for information. The charges that came out stable are +3, 0 and −1. With the Fermi level at the valence-band top, the formation energy came out at 1.78 eV at a charge of +1. Counted from the valence-band top, the runs put the level (+3/0) at 0.51 eV.", "The remaining notes are on the crystal's structure and ground state.", "The crystal's relaxation began in space group P-3m1 with 9 atoms in the primitive cell, and ended within 0.03 Å of a smaller cell in that group.", "Only estimates put some other structures of this formula higher, so one may still be lower. They rest on stored DFT results in our DFT code's r²SCAN, shifted by a fit to the scale of our DFT code's r²SCAN+rVV10. Only the shift depends on structures that a learned potential relaxed."]}, "run_times": {"this_property": ["Our DFT code, r²SCAN single point, 2 runs (3 atoms): 4 s (196 k-points) and 5 s (700 k-points) on 4 vCPUs (AMD EPYC).", "Our DFT code, r²SCAN single point with band energies, 3 runs (3 atoms): from 6 s (196 k-points, bands at 119 k-points) to 6 s (320 k-points, bands at 4 k-points) on 4 vCPUs (AMD EPYC), summing to 18 s.", "Our DFT code, HSE06 single point with band energies (3 atoms, 288 k-points, bands at 4 k-points): 49 s on 16 vCPUs (Intel Xeon).", "Our DFT code, r²SCAN DFPT Γ-point phonons, permittivity and Born charges with their ground state (3 atoms, 288 k-points, further k-points of its own for the field's response): 27 s on 4 vCPUs (AMD EPYC).", "pydefect, finite-size charge corrections, 25 runs: 2 to 5 s each on 4 vCPUs, summing to 78 s.", "Its runs, timed or not, include those on the perfect crystal, and any on an element, but not those behind its hull of competing phases."]}}